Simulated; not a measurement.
{"property": "segregation of a dopant, solute or vacancy to a planar fault", "host": "Cu", "host_structure": "fcc", "fault": "extrinsic stacking fault on (1 1 1)", "guest": "Be on a site of Cu", "series": ["Guests on sites of Cu at the extrinsic stacking fault on (1 1 1) in fcc Cu"], "definition": "A segregation energy is that of the cell with the guest at a site, less that with it at the reference, 12.4 Å from the fault's middle. A negative one means that the fault binds the guest.", "method": "r²SCAN, with plane waves and PAW, in a fixed periodic cell of 156 sites, in which the faults lie 27 Å apart and the guest 8.8 Å from its images. The learned potential PET-MAD, which knows no charge, relaxed 15 starts, with the guest or its neighbours pushed off each site. r²SCAN relaxed every atom, from each ideal site, keeping each start's symmetry. The plane waves faded out smoothly about a cutoff of 450 eV, with Gaussian smearing of 0.2 eV, and energies are taken to zero width. It was relaxed on 4×4×1 k-points, and its energy is on 7×7×2. The DFT code's search for lower electronic states ran on each final structure, on the coarser mesh, and included magnetic ones. PBEsol and RPBE repeated the main sites as single points on r²SCAN's structures, at 360 and 360 eV. The structures were scaled by 0.997 for PBEsol and 1.027 for RPBE, which brings the pure host to that functional's own volume. There is no spin–orbit coupling, and no vibration or temperature. Neighbours are listed out to 3.08 Å, or to 1.22 times the nearest one's distance if that is more.", "known_errors": "No segregation energy has been checked directly. The changes that they imply in an intrinsic fault's energy missed their check against four measured alloys of Cu and Ag, with 5 to 10% of solute: all fell, as measured, but the median error was 75% (8 mJ/m²), and the three of Cu fell too far. Wider or longer cells, or denser k-meshes, moved the energies of ten substitutional solutes in nonmagnetic elemental metals by 0.005 eV (5%) on average, and at most by 0.02. Larger cells weren't tried in compounds. A search with three times the starts and no symmetry changed one of 13 cases drawn at random, none of them an interstitial, by over 0.01 eV. That was Ni in TiN, by 0.06, which can leave its site in several directions. A metal's expansion is an estimate, corrected by the finer mesh's stress and a guessed stiffness, and can differ by 0.05 Å from its relaxed structure's.", "segregation_energy_on_the_site_nearest_the_fault's_middle_eV": {"r2SCAN": -0.012, "PBEsol": -0.016, "RPBE": -0.005}, "agreement": "A method is within 0.01 of zero, so the sign is unsure. They span 0.011, or 100% of their mean size.", "lowest_site_near_the_fault": {"height_ang": -2.07, "segregation_energy_eV": {"r2SCAN": -0.036, "PBEsol": -0.036, "RPBE": -0.027}}, "sites": [{"height_ang": 0.0, "segregation_energy_eV": {"r2SCAN": -0.012, "PBEsol": -0.016, "RPBE": -0.005}, "r2SCAN": {"without_the_guest": {"stacking": "cubic", "neighbours_ang": "12 Cu at 2.529", "bader_charge_e": 0.0}, "neighbours_ang": "12 Cu at 2.495", "move_off_the_site_ang": 0.0, "bader_charge_e": 1.26, "segregation_on_the_coarser_mesh_eV": 0.012}}, {"height_ang": -2.07, "segregation_energy_eV": {"r2SCAN": -0.036, "PBEsol": -0.036, "RPBE": -0.027}, "r2SCAN": {"without_the_guest": {"stacking": "hexagonal", "neighbours_ang": "12 Cu at 2.530", "bader_charge_e": 0.0}, "neighbours_ang": "6 Cu at 2.490, 6 Cu at 2.497", "move_off_the_site_ang": 0.0, "segregation_on_the_coarser_mesh_eV": -0.022}}, {"height_ang": -4.14, "segregation_energy_eV": {"r2SCAN": -0.005}, "r2SCAN": {"without_the_guest": {"stacking": "cubic", "neighbours_ang": "9 Cu at 2.528, 3 Cu at 2.532", "bader_charge_e": 0.0}, "neighbours_ang": "12 Cu at 2.495", "move_off_the_site_ang": 0.0, "bader_charge_e": 1.26, "segregation_on_the_coarser_mesh_eV": -0.001}}, {"height_ang": -10.33, "segregation_energy_eV": {"r2SCAN": 0.001}, "r2SCAN": {"without_the_guest": {"stacking": "cubic", "neighbours_ang": "12 Cu at 2.528", "bader_charge_e": 0.0}, "neighbours_ang": "6 Cu at 2.491, 6 Cu at 2.497", "move_off_the_site_ang": 0.0, "bader_charge_e": 1.26, "segregation_on_the_coarser_mesh_eV": 0.0}}, {"height_ang": -12.39, "role": "the reference", "stands_at_eV": 0.0, "r2SCAN": {"without_the_guest": {"stacking": "cubic", "neighbours_ang": "12 Cu at 2.528", "bader_charge_e": 0.0}, "neighbours_ang": "6 Cu at 2.492, 6 Cu at 2.497", "move_off_the_site_ang": 0.0, "bader_charge_e": 1.26}}], "change_in_the_fault's_energy_for_each_percent_of_those_sites_mJ_per_m2": {"about": "It's an estimate for dilute guests spread at random, with no segregation. One part sums the energies on the 5 atomic planes of Cu nearest the fault, and is uncertain by about 0.7, from the reference alone. The other is from the fault's own stress, as each per cent changes the lattice by −0.081%, taken as alike along all axes.", "r2SCAN": -3.0, "its_parts": {"from_the_sites": -2.7, "from_the_lattice": -0.3}}, "relaxation_volume_at_the_reference_from_the_cell's_pressure_r2SCAN_ang3": -2.8, "clean_fault_r2SCAN": {"energy_mJ_per_m2": 52.7, "expansion_along_the_normal_ang": 0.01, "volume_for_each_site_ang3": 11.43}, "perfect_crystal_r2SCAN": {"space_group": "Fm-3m (225)", "unstrained_cell_to_which_the_indices_refer": {"a_ang": 3.576, "b_ang": 3.576, "c_ang": 3.576, "alpha": 90.0, "beta": 90.0, "gamma": 90.0}, "bulk_modulus_at_fixed_shape_and_sites_GPa": 162}, "structures_r2SCAN": {"about": "The atoms are those nearest the guest, in Å from it, with z along the fault's normal.", "cell_ang": [[7.585, -4.379, 0.0], [0.0, 8.759, 0.0], [0.0, 0.0, 26.848]], "at_a_height_of_0.0_ang": ["Be 0.000 0.000 0.000", "Cu -1.248 -0.721 -2.036", "Cu 0.000 1.441 -2.036", "Cu -1.248 0.721 2.036", "Cu 1.248 -0.721 -2.036", "Cu 0.000 -1.441 2.036", "Cu 1.248 0.721 2.036", "Cu 1.249 2.163 0.000", "Cu 2.497 0.000 0.000", "Cu -1.249 -2.163 0.000", "Cu 1.249 -2.163 0.000", "Cu -2.497 0.000 0.000", "Cu -1.249 2.163 0.000", "Cu -2.531 -1.461 2.066", "Cu 2.531 1.461 -2.066", "Cu 2.531 -1.461 2.066", "Cu 0.000 -2.922 -2.066", "Cu 0.000 2.922 2.066", "Cu -2.531 1.461 -2.066", "Cu 0.000 0.000 -4.126", "Cu 0.000 0.000 4.126", "Cu 3.788 -0.729 -2.060", "Cu -2.525 -2.917 -2.060", "Cu 3.788 0.729 2.060", "Cu -1.263 3.645 -2.060", "Cu -2.525 2.917 2.060", "Cu -1.263 -3.645 2.060", "Cu 1.263 3.645 -2.060", "Cu 2.525 -2.917 -2.060", "Cu 1.263 -3.645 2.060"], "at_the_reference": ["Be 0.000 0.000 0.000", "Cu 1.247 0.720 -2.033", "Cu 0.000 -1.440 -2.033", "Cu -1.247 0.720 -2.033", "Cu -1.247 -0.720 2.033", "Cu 1.247 -0.720 2.033", "Cu 0.000 1.440 2.033", "Cu 1.249 2.163 0.000", "Cu 2.497 0.000 0.000", "Cu -1.249 -2.163 0.000", "Cu 1.249 -2.163 0.000", "Cu -2.497 0.000 0.000", "Cu -1.249 2.163 0.000", "Cu 2.532 1.462 2.064", "Cu -2.532 -1.462 -2.063", "Cu 0.000 -2.924 2.064", "Cu 2.532 -1.462 -2.063", "Cu -2.532 1.462 2.064", "Cu 0.000 2.924 -2.063", "Cu 1.263 0.729 4.117", "Cu -1.263 -0.729 -4.117", "Cu 0.000 -1.458 4.117", "Cu 1.263 -0.729 -4.117", "Cu -1.263 0.729 4.117", "Cu 0.000 1.458 -4.117", "Cu 2.524 2.917 -2.057", "Cu 3.788 0.727 -2.057", "Cu -1.264 -3.644 -2.057", "Cu 1.264 -3.644 -2.057", "Cu -3.788 0.727 -2.057"]}, "run_times": ["r²SCAN relaxation of the perfect crystal, in the DFT code (1 atoms): 12 s on 8 vCPUs (AMD EPYC).", "r²SCAN relaxation of a fault, with single points of it and of the perfect crystal, in the DFT code (13 atoms): 270 s on 16 vCPUs (AMD EPYC).", "a search of a guest's sites and forms on the learned potential PET-MAD (156 atoms): 60 s on 16 vCPUs (Intel Xeon).", "r²SCAN runs of the wide cell without a guest, in the DFT code, 2 runs (156 atoms): 113 to 492 s each on 16 vCPUs (AMD EPYC, Intel Xeon).", "r²SCAN relaxation and single point of a guest at one site, in the DFT code, 5 runs (156 atoms): 1,257 to 7,951 s each on 16 vCPUs (Intel Xeon).", "PBEsol search for the perfect crystal's volume, in the DFT code (1 atoms): 4 s on 8 vCPUs (AMD EPYC).", "PBEsol single points on r²SCAN's structures, in the DFT code, 3 runs (156 atoms): 604 to 1,156 s each on 16 vCPUs (Intel Xeon, Intel Xeon 6975P-C, Intel Xeon Platinum 8375C).", "RPBE search for the perfect crystal's volume, in the DFT code (1 atoms): 6 s on 8 vCPUs (AMD EPYC).", "RPBE single points on r²SCAN's structures, in the DFT code, 3 runs (156 atoms): 288 to 787 s each on 16 vCPUs (AMD EPYC 9755, AMD EPYC 9R45, Intel Xeon 6975P-C)."]}